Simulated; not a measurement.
{"formula": "YCu4Co3O12", "space_group": "Im-3", "property": "band gap", "method": {"name": "HSE06, without phonons or spin–orbit coupling", "program": "dft", "known_error": "In our tests on 44 magnetic insulators of 3d metals, HSE06 missed the measured gap, mostly an edge of absorption, by 0.7 eV on average, and was usually too wide."}, "notes": ["Whether the gap is direct is judged in the zone of the magnetic cell, which is twice as large as the crystal's primitive cell and folds its bands.", "HSE06 can hold up moments and open a false gap in a compound that is really a metal, as many with one d electron or a mixed valence are.", "The remaining notes are on the crystal's structure and ground state.", "r²SCAN binds monovalent Cu in oxides too weakly against divalent Cu and the metal, by about 0.1 eV for each Cu atom in our test against measurement. So it makes Cu₂O unstable against CuO and Cu, though the real one is stable.", "r²SCAN+U can choose the wrong magnetic order, or give one to a crystal that really has none."], "caution": "The crystal's structure or ground state is in some doubt; see the notes after the results.", "values": {"band_gap_eV": 1.99, "gap_type": "indirect", "least_direct_gap_eV": 2.2, "sizes_of_the_largest_moments_within_atomic_spheres_μB": {"Co": 1.8, "Cu": 1.04}}, "structure": {"cell": {"a": 7.244}, "sites": [["Y", "2a", 0, 0, 0], ["Cu", "8c", 0.25, 0.25, 0.25], ["Co", "6b", 0, 0.5, 0.5], ["O", "24g", 0, 0.1719, 0.3088]], "relaxed_in": "r²SCAN+U (U = 2.3 eV on Co)", "starting_structure": "a calculated one from the Alexandria database"}, "ground_state": {"method": "r²SCAN+U", "program": "dft", "energy_above_hull_meV_per_atom": 86, "band_gap_eV": 0.55, "magnetic_order": "antiferromagnetic"}, "notes_on_the_results": {"notes": ["The remaining notes are on the crystal's structure and ground state.", "One compound that might be among its lowest competing phases, Cu₅Co₁₉O₃₂ (structure by analogy, space group R3m, with 56 atoms in its primitive cell), went uncalculated, so the energy above the hull may be too low."]}, "run_times": {"this_property": ["HSE06 single point with band energies (40 atoms, 3×3×3 k-mesh, bands at 14 k-points, spin-polarised): 2.8 min on 32 vCPUs (Intel Xeon)."]}}